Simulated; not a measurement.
{"formula": "BaRh2Sn2", "space_group": "Fddd", "property": "Mössbauer parameters", "of": {"nucleus": "119Sn"}, "method": {"name": "r²SCAN", "program": "dft", "known_error": "In our tests its isomer shifts missed 27 measured ones by 0.12 mm/s on average, and its splittings were typically a quarter off, and too large for tin(II)."}, "notes": ["The parameters are for atoms at rest. Velocities are for the γ ray of 23.87 keV. The splitting has the sign of eQVzz, for the excited level's tabulated quadrupole moment Q of −132 mb (Stone, IAEA, INDC(NDS)-0833, 2021).", "The isomer shift is against CaSnO₃ or SnO₂, from the density at the nucleus by a straight line that is fitted to the measured shifts of 27 sites. How well it ranks similar crystals hasn't been tested.", "Spin–orbit coupling is left out, which can move the gradients at and beside Sn. In our tests it moved some heavy elements' by next to nothing, and Bi's in Bi₂Se₃ by over half."], "structure": {"origin_choice": 2, "cell": {"a": 6.452, "b": 11.417, "c": 13.754}, "sites": [["Ba", "8a", 0.125, 0.125, 0.125], ["Rh", "16g", 0.125, 0.125, 0.5119], ["Sn", "16f", 0.125, 0.4422, 0.125]], "relaxed_in": "r²SCAN", "starting_structure": "a calculated one from the Alexandria database"}, "values": {"sites": {"Sn": {"isomer_shift_mm_per_s": 1.87, "quadrupole_splitting_mm_per_s": -1.95, "Vzz_1e21_V_per_m2": 22.8, "asymmetry": 0.46, "Vzz_axis": "at 78° to its shortest bond (to Rh)"}}}, "ground_state": {"method": "r²SCAN", "program": "dft", "energy_above_hull_meV_per_atom": 22, "magnetic_order": "none"}, "notes_on_the_results": {"notes": ["By Löwdin's projections, Sn's valence shell holds 1.39 s and 2.68 p electrons, of which the p orbital along the axis of Vzz holds 0.81 electrons, and the two across it 0.94 each on average. These counts move charge from anions to cations, so they compare only between sites with like neighbours, and to about 0.03 electron. In our tests an imbalance of under 0.2 electron followed the gradient poorly. In a few test crystals an s electron was worth about +3.6 mm/s of shift, and a p electron −0.4.", "The remaining notes are on the crystal's structure and ground state.", "The crystal lies 22 meV per atom above another structure of this formula, one built by analogy with a form of BaRh₂Ge₂, in space group I4/mmm."]}, "run_times": {"this_property": ["r²SCAN single point with electric field gradients, 2 runs (10 atoms): 19 s (720 k-points) and 24 s (1,620 k-points) on 16 vCPUs (Intel Xeon).", "r²SCAN single point (10 atoms, 8×8×8 k-mesh): 25 s on 16 vCPUs (Intel Xeon).", "Together these used 18 vCPU-minutes."]}}